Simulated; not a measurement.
{"formula": "Sc4Ni2PtAu", "space_group": "R-3m", "property": "magnetic moments under pressure", "method": {"name": "r²SCAN, from cells of slightly less and more volume with the shape and atoms relaxed, at 0 K", "program": "dft", "known_error": "In our tests of r²SCAN on three strongly magnetic metals, the net moment's fall with pressure was within 12% of the measured one in two of them, but three times too small in YFe₂, and in 29 crystals whose d ln m/d ln V was 1 or more, another meta-GGA found no magnetic order in half, and typically differed by a factor of two in the rest."}, "notes": ["The values leave out spin–orbit coupling."], "caution": "The crystal's structure or ground state is in some doubt; see the notes after the results.", "structure": {"cell": {"a": 4.591, "c": 22.582}, "sites": [["Sc", "6c", 0, 0, 0.1227], ["Sc", "6c", 0, 0, 0.3734], ["Ni", "6c", 0, 0, 0.2527], ["Pt", "3a", 0, 0, 0], ["Au", "3b", 0, 0, 0.5]], "relaxed_in": "r²SCAN", "starting_structure": "a calculated one from the Alexandria database"}, "values": {"log_moment_slope_with_log_volume": 12.5, "hydrostatic_bulk_modulus_GPa": 123}, "ground_state": {"method": "r²SCAN", "program": "dft", "energy_above_hull_meV_per_atom": 24, "magnetic_order": "antiferromagnetic", "kind_of_order_is_decided_in_this_method": false}, "notes_on_the_results": {"notes": ["With 2% less and more volume (steps of 0.02 in ln V), and the shape and atoms relaxed, in the same magnetic order, the pressure changes by +2.56 and −2.35 GPa, which is a bulk modulus of 123 GPa. Each 1% of volume changes a by 0.33% and c by 0.35%.", "The integral of the spin density's size, which is 0.11 μB per atom, changes by −28.07% when squeezed and by +22.04% when stretched, so d ln m/d ln V is 12.53.", "The remaining notes are on the crystal's structure and ground state.", "The magnetic order is undecided, since the lowest states are too close to rank with confidence. Only some starts reach its moments, and DFT often gives such a metal moments that the real one lacks, so this one's may not be real."]}, "run_times": {"this_property": ["r²SCAN relaxation in a fixed cell, 5 runs (8 atoms, 864 k-points, spin-polarised): from 27 s (1 step) to 81 s (4 steps) on 16 vCPUs, summing to 4.0 min."]}}